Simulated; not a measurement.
{"defect": "a dangling bond on Si, backed by one Ge, one O and one Si", "passivant": "F", "place": "0.6 Å into the Si₀.₇₅Ge₀.₂₅ from interface 1, the upper (001) face of Si₀.₇₅Ge₀.₂₅ under SiO₂", "stack": "HfO₂/SiO₂ on Si₀.₇₅Ge₀.₂₅(001)", "series": ["one dangling bond's passivants (at H102, a dangling bond on Si, backed by one Ge, one O and one Si) in a stack of HfO₂/SiO₂ on Si₀.₇₅Ge₀.₂₅(001), by the passivant", "F on the dangling bonds in a stack of HfO₂/SiO₂ on Si₀.₇₅Ge₀.₂₅(001)", "F, at the dangling bond that H102 leaves in a stack of HfO₂/SiO₂ on Si(001), and in stacks of the same bonding, by the channel's share of Ge"], "model": "The clean cell has 289 atoms and is 10.9 × 10.9 Å in the plane. It repeats 16 Å of Si₀.₇₅Ge₀.₂₅, 6 Å of amorphous SiO₂, 10 Å of amorphous HfO₂ and 6 Å of amorphous SiO₂, with no vacuum. The cell is a periodic stack of 16 Å of Si₀.₇₅Ge₀.₂₅(001), at Si's r²SCAN lattice in the plane, and 10 Å of amorphous HfO₂, of about 9.5 g/cm³, with 6 Å of amorphous SiO₂ between them on each side. The alloy is ordered, and its outermost plane on each face is all Si. The channel's two faces have 24 Si–O and 4 Si–H bonds, and 2 Si–Si between their own atoms. The film has just enough oxygen to close every shell. The learned potentials NEP89 and PET-MAD melted the film and cooled it over about 160 ps, with restraints that kept the faces' chosen bonds, the layers and a small dipole, and kept it from crystallising. It was chosen from several such quenches for a clean gap and a weak field in the channel, in r²SCAN, as HfO₂/SiO₂ on Si(001), whose elements were then changed. r²SCAN made and undid 12 defects in it, to let it settle, and relaxed its atoms and its period. A real interface has many local structures, and this is only one model.", "method": "Plane-wave PAW DFT in our DFT code, with waves that fade out about a cutoff of 510 eV and end at 561, the one k-point (¼, ¼, ¼) and 0.01 eV of Gaussian smearing. The meta-GGA r²SCAN and the screened hybrid HSE06 each relaxed all the atoms, at a fixed lattice. The learned potential PET-MAD, which knows no charge, relaxed 12 starts of the bare defect and 40 with the passivant, and proposed their forms. Rough neutral single points, and then the relaxed states' orbitals, suggested which charges could be stable with the Fermi level between about -1.6 and 2.5 eV on HSE06's scale below. No charge past ±4 was tried, nor past ±2 in a cell that differs from the clean one only by an O atom or an added H. r²SCAN relaxed the likeliest forms, and any that were built by rule, with the charge +1, 0 or −1 when bare and 0 with the passivant. In each charge that the passivated one held, it also relaxed any new form among the lowest two that another learned potential found from those forms and 32 or more distortions. For the passivated defect that search had two rounds, whose starts and forms are counted together, repeats included. The second had more and other distortions, and handed up to twice as many forms to r²SCAN. HSE06 relaxed the lowest of them, and further starts. Each charge's lowest state was then solved again with a free spin and a search for lower electronic states. A charge counts only if it stays at the defect, and its periodic images are removed by this study's own solution of Komsa and Pasquarello's model for layered dielectrics. The single points are only of the charges that HSE06 holds. So small a cell can't show a shallow level. A layer's band edges are calculated apart, in the same functional on a k-mesh, and lined up by the potential at its inner atoms. They are the bulk material's, and lack a thin layer's confinement, though a monolayer's are those of the lone sheet. A crystal's have r²SCAN's shift from spin–orbit coupling, which nothing else has, and a glass's lie in the tails of its bands. No energy has vibrations or temperature.", "known_errors": "Against 10 measured activation energies of H₂'s reaction with dangling bonds and of the H's loss, with zero-point terms, HSE06 was 0.35 eV off on average (16% of their size). That missed our marks, but beat predicting no change between like cases. The others' mean misses were: HISS 0.36 eV (17%), r²SCAN 0.39 eV (18%). At the Si and Ge of a channel, its barriers counted from H₂ in the gas were on average 0.33 eV too low (21%), and its energies to free an H atom 0.48 eV too high (18%). Some of the measured barriers count from H₂ dissolved in the oxide, which could move that first error by 0.1 eV (6%) either way. Those are all in Si, SiGe, SiC or SiO₂, and no other material's, passivant's or step's energy was checked. r²SCAN's anharmonic X–H stretches were on average 2.6% from 12 measured ones, some of them on free surfaces. That failed our check, as it did no better between like cases than predicting no change. Against 10 measured levels of dangling bonds at Si and SiC under SiO₂, HSE06 was 0.58 eV off on average (28% of the gap). That failed our check, as it did no better between like cases than predicting no change. On Si its +1/0 levels were on average 0.31 eV too low (28%), and its 0/−1 levels 0.13 eV too high (12%). On SiC those of a C adatom over a second-layer C, which may not be the measured centre, were 2.01 eV too high (62%). Against 46 measured levels of main-group defects in bulk crystals, placed in the middle of such stacks' channels, HSE06 gave a value for 43, and was 0.13 eV off on average (7% of the gap). That missed our marks, but beat predicting no change between like cases. Against 24 measured levels of transition metals placed likewise, HSE06 was 0.18 eV off on average (13% of the gap). That passed our check. Against 9 measured levels in insulators, which are less surely assigned, HSE06 gave a value for 7, and was 0.54 eV off on average (8% of the insulator's calculated gap), mostly too low. That missed our marks, but beat predicting no change between like cases. Against 36 measured valence offsets at insulators, HSE06 was 0.73 eV off on average (36% of their size), mostly too low. That missed our marks, but beat predicting no change between like cases. HSE06's isotropic hyperfine couplings were a median of 22% from 9 measured ones. That missed our marks, but beat predicting no change between like cases. This stack's HSE06 barrier for holes from amorphous HfO₂ into amorphous SiO₂, as a mean over its interfaces, is 0.54 eV (53%) under the median of 2 laboratories' measurements. A 4×4 k-mesh moved r²SCAN's formation energies of seven defects by up to 0.03 eV (about 1%) in a stack on Si that is 12 Å wide, and a Si vacancy's by 0.18 eV (about 5%) in one of 11 Å. The search for forms had one round unless the method says two, and it can miss a lower one, above all in a glass. After one round, a harder search put some charge over 0.1 eV lower in r²SCAN in 18 of 70 random defects, by 0.55 eV on average (19% of those formation energies) and up to 1.3. After two, a third round did so in 8 of 50 others, by 0.47 eV on average (23% of those formation energies) and up to 1.0. A state with fewer than two unpaired electrons had our DFT code's light search for lower electronic states, and its standard one lowered none of 180 such states. In 139 defects, VASP's r²SCAN levels on the same structures differed by 0.02 eV on average (0.8% of the first layer's HSE06 gap). In 73 cases drawn at random, a wider search from another seed found a passivated form over 0.1 eV lower in r²SCAN for 21, by up to 3.44 eV (74% of its binding energy). In 69 cases, VASP's r²SCAN binding energy on the same structures differed by 0.03 eV on average (0.5%).", "notes": ["The stack was built round an H atom at this site, so a larger passivant may have less room than one that was there as the insulator grew.", "In each charge the search preferred forms in which the passivant stays as a cap on that atom. One with other bonds can be lower.", "The lone interstitial: In HSE06's charge +1 it brings the new bonds Si52–F290 and Si63–F290. In HSE06's charge −1 it brings the new bond Si52–F290.", "Bare: At a level outside the gap of Si₀.₇₅Ge₀.₂₅, one of the two charges would in time give its carrier to those bands. It stays at the defect here, since this thin cell's gap is wider or its own atoms hold it.", "With the passivant: No other charge was run, as no form had an orbital at the defect that could take one in that range. This cell can't show a shallow level."], "conventions": "Edges, levels and orbitals count from each functional's own valence edge of Si₀.₇₅Ge₀.₂₅, where that layer comes nearest to the bare defect, though a lone interstitial inside that layer counts from the edge at its own place. A built-in field makes that edge vary with depth, which moves any energy that changes the charge. A binding energy is what it takes to remove the passivant, and a reaction energy is negative where passivation gives energy off. An energy at an edge or at mid-gap has the Fermi level there in Si₀.₇₅Ge₀.₂₅, and each defect in its lowest held charge. Atoms keep their numbers in the clean stack, added ones follow those, and z runs across the layers. Each near atom is at its periodic image nearest the defect, so a bond may cross the cell's edge. An IAO charge is an atom's charge in our DFT code's intrinsic atomic orbitals.", "band_edges_eV": {"HSE06": {"Si₀.₇₅Ge₀.₂₅": {"valence": 0.0, "conduction": 0.91}, "amorphous SiO₂": {"valence": -4.22, "conduction": 3.25}, "amorphous HfO₂": {"valence": -3.46, "conduction": 2.1}}, "HISS": {"Si₀.₇₅Ge₀.₂₅": {"valence": 0.0, "conduction": 1.17}, "amorphous SiO₂": {"valence": -4.73, "conduction": 3.81}, "amorphous HfO₂": {"valence": -3.91, "conduction": 2.45}}, "TASK": {"Si₀.₇₅Ge₀.₂₅": {"valence": 0.0, "conduction": 0.84}, "amorphous SiO₂": {"valence": -3.99, "conduction": 4.51}, "amorphous HfO₂": {"valence": -3.19, "conduction": 2.13}}, "r²SCAN": {"Si₀.₇₅Ge₀.₂₅": {"valence": 0.0, "conduction": 0.57}, "amorphous SiO₂": {"valence": -3.6, "conduction": 2.76}, "amorphous HfO₂": {"valence": -2.92, "conduction": 1.52}}, "G₀W₀ from HSE06, in the bulk crystal, on HSE06's scale, with no like correction to the defect's levels": {"known_error": "G₀W₀'s edges aren't shown to be better than the hybrids'. It has no vertex terms or vibrations, its gap of Si is 1.41 eV, or 26% over the 1.12 measured at room temperature, and a start from r²SCAN made seven crystals' gaps 6 to 15% narrower.", "Si₀.₇₅Ge₀.₂₅": {"valence": -0.55, "conduction": 0.63}}}, "binding_energy_eV": {"against a free F atom": {"with both in charge 0": {"HSE06": 5.95, "HISS": 6.09, "r²SCAN": 6.13}, "at the valence edge": {"HSE06": 5.69, "HISS": 5.74, "r²SCAN": 6.13}, "at mid-gap": {"HSE06": 5.95, "HISS": 6.09, "r²SCAN": 6.13}, "at the conduction edge": {"HSE06": 5.95, "HISS": 6.09, "r²SCAN": 6.13}}, "against interstitial F, as found at one place 6.5 Å into the Si₀.₇₅Ge₀.₂₅": {"at the valence edge, where HSE06 gives that the charge +1": {"HSE06": 2.63, "r²SCAN": 3.07}, "at mid-gap, where HSE06 gives that the charge +1": {"HSE06": 3.36, "r²SCAN": 3.35}, "at the conduction edge, where HSE06 gives that the charge −1": {"HSE06": 3.25, "r²SCAN": 3.29}}}, "reaction_energy_at_mid-gap_eV": {"exchanging atoms with F₂ molecules": {"HSE06": -5.18, "HISS": -5.44, "r²SCAN": -5.28}, "from HF, giving off 1/2 H₂": {"HSE06": -2.27, "HISS": -2.4, "r²SCAN": -2.46}}, "effect on the gap of Si₀.₇₅Ge₀.₂₅": {"bare, it has a deep level in the gap; with the passivant, it is neutral across the gap": ["HSE06", "HISS"], "bare, it is neutral across the gap; with the passivant, it is neutral across the gap": ["r²SCAN"]}, "lowest_held_charges_as_the_Fermi_level_rises_through_that_gap": {"bare": {"HSE06": ["+1", "0"], "HISS": ["+1", "0"], "TASK": ["+1", "0"], "r²SCAN": ["0"]}, "passivated": {"HSE06": ["0"], "HISS": ["0"], "r²SCAN": ["0"]}}, "charge_transition_levels_eV": {"bare": {"+1/0": {"HSE06": 0.27, "HISS": 0.34, "TASK": 0.04, "r²SCAN": 0.0}, "0/−1": {"HSE06": 1.13, "HISS": 1.44, "TASK": 1.08, "r²SCAN": 0.88}}, "passivated": "No deep level was found."}, "agreement_of_the_functionals": {"spread_of_the_binding_energy_at_mid-gap": "0.18 eV, or 3% of HSE06's binding energy", "all_give_the_reaction_with_the_elements_one_sign": true, "all_give_one_effect_on_the_gap": false}, "bare_at_mid-gap_in_HSE06": [{"charge": "0", "net_spin_moment_mu_B": 1, "atoms": [{"atom": "Si91", "bonds_angstrom": {"O97": 1.659, "Si88": 2.324, "Ge81": 2.35}, "bond_angles_degrees": [107.1, 107.1, 111.8], "iao_charge": 0.54, "iao_charge_in_the_clean_stack": 0.69}], "largest_move_of_a_host_atom_angstrom": {"within 5 Å": 0.07, "beyond": 0.04}, "hirshfeld_spins": {"Si91": 0.55}, "hyperfine_couplings_MHz": [{"atom": "Si91", "isotope": "Si-29", "isotropic": -497.6, "principal_values": [-629.7, -433.1, -430.0]}, {"atom": "Si88", "isotope": "Si-29", "isotropic": -38.7, "principal_values": [-53.3, -32.5, -30.4]}, {"atom": "O97", "isotope": "O-17", "isotropic": -26.3, "principal_values": [-39.0, -20.3, -19.7]}, {"atom": "Ge81", "isotope": "Ge-73", "isotropic": -16.2, "principal_values": [-21.7, -13.9, -13.0]}], "localised_orbitals": [{"eV": -0.12, "spin": "up", "filling": 1.0, "share_on_the_near_atoms": 0.64, "largest_shares": {"Si91": 0.31, "Si88": 0.07, "Ge81": 0.06}}], "included_correction_for_periodic_images_eV": 0.0}], "passivated_in_HSE06": [{"charge": "0", "net_spin_moment_mu_B": 0, "atoms": [{"atom": "F290", "bonds_angstrom": {"Si91": 1.601}, "iao_charge": -0.54}, {"atom": "Si91", "bonds_angstrom": {"F290": 1.601, "O97": 1.648, "Si88": 2.312, "Ge81": 2.328}, "bond_angles_degrees": [104.1, 106.9, 108.2, 108.6, 112.6, 116.5], "iao_charge": 1.13, "iao_charge_in_the_clean_stack": 0.69}], "new_bonds_angstrom": {"Si91–F290": 1.6}, "largest_move_of_a_host_atom_angstrom": {"within 5 Å": 0.09, "beyond": 0.02}, "included_correction_for_periodic_images_eV": 0.0, "near_atoms_angstrom": {"Si91": [-0.44, -0.36, -0.56], "F290": [0.44, 0.36, 0.56], "O97": [-1.51, -1.44, 0.06], "Ge81": [1.12, -1.52, -1.85], "Si88": [-1.63, 1.3, -1.64], "O129": [-1.33, 0.34, 2.5], "O272": [0.6, -1.6, 2.57], "Si217": [-0.85, -1.07, 3.13], "O101": [2.58, -2.27, 0.88], "Si175": [-1.56, 1.93, 2.67], "Si94": [-2.63, -2.59, -0.38], "O107": [-2.45, 2.5, 1.43], "Si90": [2.18, -3.07, -0.46], "O205": [-0.13, 2.69, 2.68], "O103": [2.03, 3.11, 1.13], "Si119": [2.12, -2.19, 2.43], "Ge80": [-3.03, -0.09, -3.02], "Ge73": [-0.3, -2.93, -3.17], "Si275": [0.82, 3.8, 1.98]}}], "run_times": ["r²SCAN relaxation in our DFT code, 22 runs (288 to 290 atoms): 182 to 1,584 s each on 16 vCPUs (AMD EPYC, AMD EPYC 9755, AMD EPYC 9R45, Intel Xeon, Intel Xeon 6975P-C).", "search of the defect's forms with the learned potential PET-MAD, 5 runs (288 to 290 atoms): 265 to 619 s each on 16 vCPUs (AMD EPYC).", "r²SCAN single point with a search for lower states in our DFT code, 8 runs (288 to 290 atoms): 191 to 703 s each on 32 vCPUs (AMD EPYC, Intel Xeon).", "r²SCAN rough single points on the proposed forms in our DFT code, 8 runs (288 to 290 atoms): 79 to 413 s each on 16 vCPUs (AMD EPYC, Intel Xeon, Intel Xeon 6975P-C).", "r²SCAN relaxation in our DFT code, 10 runs (288 to 290 atoms): 171 to 1,107 s each on 32 vCPUs (AMD EPYC, AMD EPYC 9755, Intel Xeon).", "HSE06 relaxation in our DFT code, 6 runs (289 to 290 atoms): 404 to 1,399 s each on 32 vCPUs (AMD EPYC, Intel Xeon).", "HSE06 single point with a search for lower states in our DFT code, 4 runs (288 to 289 atoms): 72 to 87 s each on one H200.", "HSE06 relaxation in our DFT code, 3 runs (288 atoms): 29 to 52 s each on one H200.", "HISS single point with a search for lower states in our DFT code, 3 runs (288 atoms): 103 to 119 s each on one H200.", "HISS single point with a search for lower states in our DFT code, 2 runs (289 atoms): 102 to 105 s each on one H100.", "TASK single point with a search for lower states in our DFT code, 4 runs (288 to 289 atoms): 222 to 426 s each on 32 vCPUs (AMD EPYC).", "relaxations with a learned potential, and not DFT, 8 runs (289 to 290 atoms): 5 to 14 s each on one shared H100.", "HSE06 single point with a search for lower states in our DFT code, 2 runs (289 to 290 atoms): 1,236 to 2,060 s each on 60 vCPUs (AMD EPYC, Intel Xeon).", "HSE06 single point with a search for lower states in our DFT code, 2 runs (290 atoms): 74 to 81 s each on one H100.", "r²SCAN relaxation in our DFT code (289 atoms): 15 s on one H100."]}